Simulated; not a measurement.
{"formula": "La5Sn4", "space_group": "C2/m", "property": "magnetic ground state among collinear orders", "method": {"name": "r²SCAN", "program": "dft", "known_error": "On metals with no moment on V to Ni or in an f shell in our tests, it told rightly whether a magnet has a net moment or is an antiferromagnet in 4 of 7, gave moments to 7 of 18 that have no magnetic order, and made weak magnets' moments several times too large. Its competing phases and elements may have used any of our builds. Put on one zero, their energies agreed within 0.13 meV per atom in nine of ten, but about one magnetic run in fifty ended in another state."}, "notes": ["The moments are spins alone, and a site's is that within a sphere whose radius is about 0.4 of its atom's shortest bond.", "A label such as La1 counts that element's sites, in the structure's order.", "The values with spin–orbit coupling rest on a further run, with no atom moved and the spins started along c. All the others leave it out."], "caution": "Some of these results are doubtful; see the notes after them.", "structure": {"cell": {"a": 11.969, "b": 4.854, "c": 11.142, "beta": 113.51}, "sites": [["La", "2a", 0, 0, 0], ["La", "4i", 0.0921, 0, 0.3901], ["La", "4i", 0.2507, 0, 0.8339], ["Sn", "4i", 0.3655, 0, 0.3878], ["Sn", "4i", 0.4492, 0, 0.1641]], "relaxed_in": "r²SCAN", "starting_structure": "a calculated one from the Alexandria database"}, "values": {"magnetic_order": "ferromagnetic", "kind_of_order_is_decided_in_this_method": false, "net_moment_μB_per_formula_unit": 0.37, "magnetisation_T": 0.014, "site_moments_μB": {"La1": 0.09, "La3": 0.05}, "spin_polarisation_at_fermi_level_percent": -3, "with_spin_orbit": {"net_spin_moment_μB_per_formula_unit": 0.28}, "without_it_on_the_same_k_points": {"net_spin_moment_μB_per_formula_unit": 0.29}, "list_of_orders": [{"order": "parallel spins", "energy_meV_per_magnetic_atom": 0}, {"order": "no moments", "energy_meV_per_magnetic_atom": 0.7}]}, "ground_state": {"method": "r²SCAN", "program": "dft", "energy_above_hull_meV_per_atom": 66}, "notes_on_the_results": {"notes": ["By their coarse meshes of k-points, the list's energies can be several meV off.", "The polarisation is averaged over about 0.1 eV, and is negative since it favours the minority spin.", "The crystal lies 66 meV per atom above another structure of this formula, a measured one (COD 1523631) in space group Pnma.", "The magnetic order is undecided, since the lowest states are too close to rank with confidence. One of them has no moments, and the values are for another. DFT often gives a metal weak moments that the real one lacks, so this one's may not be real.", "No state is clearly lower than this one, of those found from seven collinear starts. The list's distances and energies, per magnetic atom, are from rougher runs with fewer k-points, on the structure relaxed from parallel spins. With the full k-points, and relaxed only where that promised a gain, the best other state lies 1.0 meV per magnetic atom higher. One rougher run, whose opposed spins are slight within the atomic spheres, ended 0.4 meV per magnetic atom above parallel spins, and isn't counted among the other states. The atoms that count as magnetic here are 3/5 of the La."]}}